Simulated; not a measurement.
{"formula": "TlCuSe2", "space_group": "I-42d", "property": "orbital make-up of the electronic states", "method": {"name": "r²SCAN, with Löwdin's projections of the states", "program": "our DFT code", "known_error": "In our tests on 61 crystals, our DFT code and VASP agreed within 0.05 eV on a centre and 1 point on a share nine times in ten, but another choice of orbitals often changes a share by 10 to 60% of itself, and typically moves a centre by 0.1 eV, or by 0.3 for an early metal's d and 0.7 for a metal's p."}, "notes": ["Our DFT code projects the states on free atoms' orbitals, made orthogonal by Löwdin's method, and our own script averages over energy, so counts and shares are approximate.", "A shell's centre is the mean energy of the middle 80% of its filled states, over all its element's atoms, and its marks are the means around their 10% and 90% points. Its count includes its share of the bonds, so a formally empty shell has one too.", "Energies are from the Fermi level, and states are counted down to −12 eV, or −17 for Tl 6s, Tl 6p and Se 4p. A shell may have gaps between its marks, so its centre is a mean and needn't be a level. Weight in a distant band can pull a mark far out, and the centre too.", "Densities of states are of both spins, and are converged to about 5%, except beside narrow peaks and in dips. Those at the Fermi level are averaged over about 0.1 eV, so beside a steep edge they take in its tail.", "The rest of the states lies in shells that aren't named, such as most elements' outer s, or in no orbital, as between the atoms. Most metals' empty p shells aren't projected on, so their neighbours' counts and shares take in part of that weight.", "These states are calculated without spin–orbit coupling, which would split Se 4p and Tl 6p.", "The remaining notes are on the crystal's structure and ground state.", "r²SCAN puts Cu's and Ag's filled d levels too high, so such a compound's gap is typically 0.6 to 1.1 eV too narrow, and can close."], "values": {"filled_shells": {"Tl 6s": {"electrons_per_atom": 1.3, "centre_eV": -6.69, "lower_mark_eV": -10.4, "upper_mark_eV": -3.0}, "Tl 6p": {"electrons_per_atom": 1.4, "centre_eV": null, "lower_mark_eV": null, "upper_mark_eV": -1.5}, "Cu 3d": {"electrons_per_atom": 9.7, "centre_eV": -2.21, "lower_mark_eV": -3.8, "upper_mark_eV": -1.0}, "Se 4p": {"electrons_per_atom": 4.6, "centre_eV": -3.46, "lower_mark_eV": -6.1, "upper_mark_eV": -1.0}}, "states_at_the_fermi_level_per_eV_per_atom": 0.026, "mean_states_per_eV_per_atom_in_ranges_from_the_fermi_level": {"−1.5 to 0 eV": 0.65, "−0.3 to 0 eV": 0.15, "0 to 0.3 eV": 0.04, "0 to 1.5 eV": 0.33}, "shares_at_the_fermi_level_percent": {"Se 4p": 57, "Cu 3d": 37, "Tl 6s": 1, "Tl 6p": 1, "the rest": 3}, "states_at_the_fermi_level_per_eV_per_atom_of_its_element": {"Tl 6s": 0.001, "Tl 6p": 0.001, "Cu 3d": 0.038, "Se 4p": 0.03}}, "structure": {"cell": {"a": 5.891, "c": 11.845}, "sites": [["Tl", "4a", 0, 0, 0], ["Cu", "4b", 0, 0, 0.5], ["Se", "8d", 0.2961, 0.25, 0.125]], "relaxed_in": "r²SCAN", "starting_structure": "a measured one from the Crystallography Open Database"}, "ground_state": {"method": "r²SCAN", "program": "our DFT code", "energy_above_hull_meV_per_atom": 0, "magnetic_order": "none"}, "notes_on_the_results": {"notes": ["Part of Tl 6p lies far down, among the s bands, which pull its lower mark down to −14.1 eV, and can pull its centre too, which comes out at −5.58 eV, so neither is given as a value.", "Within 1.5 eV of the Fermi level the density of states, per eV and atom and averaged over about 0.1 eV, is highest (1.17) at −1.40 eV. It stays above half of that from −2.33 to −0.53 eV, which reaches beyond those 1.5 eV. Within 1.5 eV of the Fermi level it is lowest (0.005) at the upper end of that range."]}, "run_times": {"this_property": ["Our DFT code, r²SCAN single point with density of states (8 atoms, 7×7×7 k-mesh, 13×13×13 k-mesh for the density of states): 27 s on 16 vCPUs (AMD EPYC)."]}}